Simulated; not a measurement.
{"fragment": "Si2Cl6", "formula": "Si2Cl6", "face": "C49-TiSi₂(021)", "about": "Part of a network of reactions for the thermal atomic layer deposition of TiSi2 on itself. The slab was cut from the crystal at rev-vdW-DF2's lattice (a = 3.537, b = 13.585, c = 3.572 Å), and is 8.6 Å thick, with its lowest 56% of atoms held and Si outermost. In rev-vdW-DF2 it had the lowest surface energy, by only 0.1%, of 34 endings of 9 low-index faces that aren't polar, each in its smallest cell, at chemical potentials midway between those of the film's equilibria with its two neighbouring solids. In rev-vdW-DF2's tests of this slab with Cl, CO and an adatom, a finer k-mesh than the energies' moved an energy of adsorption by up to 0.010 eV (0.7%), a wider cell (where the site was the same) by 0.01 eV (0.8%), and more held layers by 0.04 eV (3.3%), where the percentages are of those energies' mean size. By rev-vdW-DF2's static energies this ending would take up more Si even at the film's Si-poor limit, so a lone fragment here binds to a face that would probably be partly covered. The solid TiSi2 of a cycle's reactions is the usual form, against which this one's static energy is -0.015 eV an atom in rev-vdW-DF2. The film is taken to be this form of the crystal, though it may grow in another, or be amorphous.", "method": "Plane-wave PAW DFT. rev-vdW-DF2 made the structures and vibrations, from starts that learned potentials proposed, and r²SCAN+rVV10, optB88-vdW and RPBE are single points on those structures. optB88-vdW is close kin to rev-vdW-DF2, so their agreement shows little, and RPBE has no dispersion, so it binds large fragments too weakly. A star marks what is adsorbed. Each fragment is alone in its cell on a clean face, where a film that grows is crowded and rough. Energies are electronic, with no zero-point energy unless they say so. The slab is Ti30Si60, with its lowest 50 atoms held, in a cell of 1.36 nm² by 27.5 Å, with a dipole correction. Its k-mesh is 2×2 shifted for structures and 3×3 for energies, which are extrapolated from a Gaussian smearing of 0.2 eV. Each energy had a search for lower electronic states. rev-vdW-DF2's also tested for a magnet, and the other methods have spin only where it found one. Free molecules and solids were relaxed in rev-vdW-DF2 too, in cells and meshes of their own, and each method has one cutoff for them and the slab. Atoms count as bonded within 1.22 times the sum of their covalent radii plus 0.1 Å, and hollows of different stacking aren't told apart. Wavenumbers are with the slab held still, so by the reduced mass the stretch of a bond to one of its atoms is too low, by up to about half where that atom is much the lighter.", "search": "The learned potential PET-MAD relaxed 112 starts, which were made by bringing the free molecule down onto the face, so a form that lies behind a barrier isn't among them. It then tried 96 changes to the lowest. Another learned potential relaxed 144 more starts. DFT relaxed 5 of the proposed structures.", "known_errors": ["Against 9 binding energies of H, O and small molecules on Ru, Rh and Ir, derived from measurements, the mean absolute error was 0.33 eV (29% of the mean size) in rev-vdW-DF2, 0.49 (43%) in r²SCAN+rVV10, 0.33 (29%) in optB88-vdW and 0.29 (25%) in RPBE. In rev-vdW-DF2, all of them were too strong. RPBE's error is mostly that of NH₃ and two alkanes, which it binds too weakly or not at all. In rev-vdW-DF2, 7 differences between them of over 0.2 eV (0.61 on average) were 25% off, and 100% had the right sign. So rev-vdW-DF2 missed our pass mark (0.2 eV and 25%, with differences under 50% off and 85% right in sign). Trends between faces are barely tested. No measured case had a halogen, a precursor or a large ligand, or was on Mo or a compound.", "A random 75 early fragments were searched again, about three times as hard and from another seed. In rev-vdW-DF2 that found a state over 0.1 eV lower (3% of a mean formation energy) in 6 of them, by at most 0.8 eV. The larger ones among them had had about 50 to 65 starts on PET-MAD, where later ones have 112."], "adsorption_energy_eV": {"reaction": "Si2Cl6(g) → Si2Cl6*", "rev-vdW-DF2": -0.48, "r²SCAN+rVV10": -0.49, "optB88-vdW": -0.64, "RPBE": 0.4, "range": "1.04 eV, 207% of their mean size (0.16 eV without RPBE)", "signs": "differ, but only by RPBE's"}, "formation_energy_eV": {"reaction": "6 HCl(g) + 2 SiH4(g) → Si2Cl6* + 7 H2(g)", "rev-vdW-DF2": -5.23, "r²SCAN+rVV10": -5.41, "optB88-vdW": -5.55, "RPBE": -3.62, "range": "1.93 eV, 39% of their mean size (0.32 eV without RPBE)", "signs": "agree"}, "desorption": {"about": "Whole, by detailed balance with an ideal gas, assuming that every collision sticks with no barrier, on 15 sites a nm². It may react sooner. The adsorbate's atoms vibrate harmonically on a rigid slab, with imaginary modes and those under 50 cm⁻¹ raised to that, which understates the entropy of what is loosely bound.", "°C": [200, 300, 400], "rev-vdW-DF2_zero_point_change_on_adsorbing_eV": 0.02, "free_energy_of_adsorption_at_10_Pa_eV": {"rev-vdW-DF2": [0.84, 1.1, 1.35], "r²SCAN+rVV10": [0.83, 1.09, 1.34], "optB88-vdW": [0.68, 0.94, 1.19]}, "log10_rate_constant_per_s": {"rev-vdW-DF2": [12.6, 13.3, 13.7], "r²SCAN+rVV10": [12.5, 13.2, 13.7], "optB88-vdW": [10.9, 11.9, 12.5], "range": [1.7, 1.4, 1.2]}, "unbound_at_this_structure_or_too_weakly_bound_for_a_rate_in": ["RPBE"]}, "in_rev-vdW-DF2": {"bonded": "no bond to the slab", "bonds_to_the_slab_Å": "none, and the nearest contact is 3.83 Å", "own_bonds_Å": {"Cl1–Si2": 2.05, "Si2–Cl3": 2.05, "Si2–Cl4": 2.05, "Si2–Si5": 2.37, "Si5–Cl6": 2.05, "Si5–Cl7": 2.05, "Si5–Cl8": 2.05}, "bader_charge_e": -0.08, "bader_charges_e": {"Cl1": -0.71, "Si2": 2.15, "Cl3": -0.74, "Cl4": -0.73, "Si5": 2.15, "Cl6": -0.72, "Cl7": -0.74, "Cl8": -0.73}, "work_function_eV": {"clean": 4.95, "with_it": 4.9}, "largest_move_of_a_slab_atom_Å": 0.01, "wavenumbers_cm-1": "12 13 14 20 27 28 30 78 81 113 114 129 161 166 195 198 226 326 429 555 563 564 581 583", "structure_Å": "Cl1 0.00 0.00 5.91; Si2 0.55 -0.42 3.98; Cl3 -1.07 -1.22 3.01; Cl4 1.11 1.32 3.06; Si5 2.34 -1.96 3.98; Cl6 2.83 -2.44 5.91; Cl7 1.77 -3.68 3.01; Cl8 3.97 -1.16 3.05"}, "run_times": ["a search for a fragment's poses with the learned potential PET-MAD (98 atoms): 590 s on 16 vCPUs (AMD EPYC).", "relaxations with a learned potential, and not DFT (98 atoms): 12 s on one shared H100.", "rev-vdW-DF2 relaxation of a slab, 6 runs (90 to 98 atoms): 52 to 462 s each on 16 vCPUs (AMD EPYC, Intel Xeon).", "rev-vdW-DF2 single point on a slab, with a search for lower electronic states, 3 runs (90 to 98 atoms): 22 to 523 s each on 16 vCPUs (AMD EPYC, Intel Xeon).", "r²SCAN+rVV10 single point on a slab, with a search for lower electronic states, 2 runs (90 to 98 atoms): 124 to 165 s each on 16 vCPUs (AMD EPYC).", "optB88-vdW single point on a slab, with a search for lower electronic states, 2 runs (90 to 98 atoms): 68 to 91 s each on 16 vCPUs (Intel Xeon).", "RPBE single point on a slab, with a search for lower electronic states, 2 runs (90 to 98 atoms): 38 to 106 s each on 16 vCPUs (AMD EPYC, Intel Xeon).", "rev-vdW-DF2 force constants of an adsorbate by finite differences in the DFT code, 2 runs (98 atoms): 416 to 555 s each on 16 vCPUs (Intel Xeon)."]}